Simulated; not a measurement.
{"material": "amorphous Sb₃₄Se₆₆", "nominal_atomic_percent": {"Sb": 34.0, "Se": 66.0}, "how_its_cells_were_made": "A learned potential (a NEP) made 4 melts of about 100 atoms. Molecular dynamics on the forces of r²SCAN+rVV10, by our DFT code at Γ and a low cutoff, cooled them from 1200 to 300 K at 14 K/ps, under 0.3 GPa. The same functional and build, without spin, then relaxed each glass's atoms and volume at 0 K. The load was chosen to bring six trial glasses near their measured densities when a learned potential cooled them. So fast a quench leaves more disorder than a real glass has, and keeps some of its melt's bonds. The composition may really crystallise or unmix.", "cell": "Number 3 of 4. One cell's values scatter about the glass's.", "atoms_in_the_cell": {"Sb": 34, "Se": 66}, "structure": {"method": "A quench on DFT's forces, last relaxed in r²SCAN+rVV10 by our DFT code.", "cubic_cell_side_angstrom": 14.618, "positions_angstrom": {"Sb": [[0.03, 0.74, 12.9], [7.28, 5.78, 11.02], [0.59, 9.64, 12.75], [7.89, 3.4, 5.84], [13.52, 5.48, 10.78], [10.96, 11.18, 12.19], [3.72, 7.32, 11.68], [10.16, 11.52, 4.59], [7.92, 9.36, 6.83], [3.09, 4.05, 5.58], [8.39, 1.03, 14.46], [6.83, 10.72, 12.24], [5.44, 2.64, 12.88], [5.24, 11.84, 5.44], [5.51, 6.4, 7.75], [2.75, 9.09, 1.97], [10.44, 4.39, 12.3], [10.41, 10.02, 1.04], [12.35, 3.1, 8.03], [7.23, 8.76, 1.12], [13.3, 11.03, 8.53], [13.96, 7.63, 1.01], [11.89, 7.82, 6.47], [3.32, 13.2, 2.01], [12.69, 13.37, 1.13], [10.54, 2.66, 3.04], [0.95, 8.34, 8.88], [4.6, 13.7, 13.14], [7.39, 5.13, 1.87], [13.42, 4.84, 4.69], [1.92, 5.4, 3.22], [12.44, 14.11, 6.04], [4.89, 0.04, 9.24], [5.35, 0.66, 4.89]], "Se": [[5.43, 9.32, 6.2], [1.39, 14.51, 4.62], [6.02, 1.78, 0.64], [11.04, 5.62, 10.03], [11.18, 14.48, 2.88], [10.39, 12.44, 14.51], [9.64, 3.25, 0.59], [2.44, 6.31, 9.5], [8.84, 6.78, 0.48], [12.31, 13.38, 8.57], [12.54, 7.2, 4.04], [7.45, 12.92, 6.41], [5.96, 7.97, 10.4], [9.3, 11.34, 9.06], [8.33, 12.73, 3.02], [2.77, 12.2, 14.31], [6.79, 12.64, 14.04], [5.45, 9.08, 13.83], [1.26, 7.2, 13.92], [13.4, 13.1, 12.44], [12.11, 8.74, 14.09], [3.84, 5.08, 1.45], [13.78, 8.27, 10.85], [13.38, 2.13, 10.96], [0.28, 11.93, 11.07], [2.88, 11.16, 3.6], [10.2, 1.66, 8.32], [3.42, 2.14, 3.92], [12.76, 1.11, 14.58], [9.34, 12.8, 11.0], [5.4, 5.19, 5.35], [11.05, 9.83, 9.49], [12.04, 10.77, 2.93], [13.74, 1.75, 6.28], [14.62, 12.75, 5.37], [4.28, 12.57, 10.89], [7.79, 1.78, 12.02], [9.08, 5.06, 3.9], [1.8, 4.46, 12.14], [2.36, 7.73, 4.17], [11.11, 1.94, 11.49], [2.78, 2.75, 10.82], [9.56, 1.32, 6.08], [1.04, 14.41, 2.26], [0.32, 9.94, 1.62], [12.73, 5.09, 13.26], [9.12, 9.13, 4.53], [6.04, 4.3, 9.29], [5.67, 1.8, 7.12], [0.91, 3.54, 14.15], [6.3, 11.52, 3.06], [14.01, 6.62, 7.65], [12.87, 3.68, 2.46], [5.96, 5.17, 13.22], [9.05, 9.42, 12.81], [2.89, 13.85, 7.75], [2.76, 9.7, 11.29], [11.3, 4.62, 6.19], [5.88, 7.24, 2.67], [2.88, 3.0, 0.72], [6.46, 12.67, 8.57], [8.07, 6.83, 7.43], [1.44, 2.4, 8.87], [12.82, 10.22, 6.05], [1.15, 0.08, 9.08], [7.18, 2.09, 3.72]]}}, "density": {"method": "The volume that r²SCAN+rVV10 gave in our DFT code, after its own quench.", "known_error": "It wasn't checked against measurements of glasses with Sb or Te.", "g_per_cm3": 4.97}, "thermal_conductivity": {"method": "Calculated by the harmonic theory of Allen and Feldman, in r²SCAN+rVV10 without spin, by our plane-wave PAW DFT code. That relaxed the cell's atoms again at its volume, to 0.003 eV/Å, and found its force constants by perturbation theory, at 300 eV and Γ. They were interpolated to 4×4×4 wavevectors, with the long-ranged forces of the Born charges. A mode's diffusivity sums its couplings to the others by the heat flux, and we gave that sum's delta function a Gaussian's standard deviation of 0.32 meV, which is four spacings of the lower half of the modes. The modes have Bose–Einstein statistics, and the structure is frozen at every temperature. Anharmonicity, the long free paths of sound waves, any electrons' heat and a film's interfaces are left out.", "known_error": "It usually reads low, and it failed its check on changes. For about 35 chalcogenide glasses and films at room temperature, it gave a median of about 0.75 of the measured value, and 0.6 to 1.15 for eight in ten. Most bulk selenides read about 0.7, as did Ge₂Sb₂Te₅, the best-measured film, while one laboratory's films and two Te-rich glasses mostly read high. It followed the changes among bulk Ge–Ga–Se glasses, but among like tellurides it did worse than assuming none. Other temperatures are unchecked, and many such glasses soften or crystallise below 600 K. Those checks were on cells that learned potentials had cooled, and none has tested cells that DFT cooled.", "at_300_k_w_per_m_k": 0.156, "along_x_y_and_z_at_300_k_w_per_m_k": [0.147, 0.155, 0.167], "by_temperature_w_per_m_k": {"100 K": 0.141, "150 K": 0.15, "200 K": 0.153, "250 K": 0.155, "300 K": 0.156, "400 K": 0.157, "500 K": 0.158, "600 K": 0.158}}, "dielectric_response": {"method": "Perturbation theory in r²SCAN+rVV10 by our DFT code, on one shifted k-point, with the ions' part from the harmonic modes at Γ. One soft mode can dominate that part in a cell.", "known_error": "These weren't checked against measurements, and defect levels in a quenched cell's gap can inflate them. In 99 chalcogenide cells the electronic constant was a median 6% above that of a method in VASP, and the static one 9%.", "electronic_dielectric_constant": 9.71, "static_dielectric_constant": 23.0, "mean_born_charges_e": {"Sb": 2.93, "Se": -1.51}}, "run_times": ["r²SCAN+rVV10 relaxation, perturbation theory with a field and Allen–Feldman sums in our DFT code (100 atoms): 1,818 s on 16 vCPUs (Intel Xeon)."]}